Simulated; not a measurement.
{"fragment": "AlCl3", "formula": "AlCl3", "face": "Rh(211)", "about": "Part of a network of reactions for the thermal atomic layer deposition of Rh on itself. The slab was cut from the crystal at rev-vdW-DF2's lattice (a = 3.811 Å), and is 8.4 Å thick, with its lowest 50% of atoms held. It has (111) terraces three atoms wide, between (100) steps. In rev-vdW-DF2's tests of this slab with Cl, CO and an adatom, a finer k-mesh than the energies' moved an energy of adsorption by up to 0.02 eV (1.3%), a wider cell (where the site was the same) by 0.006 eV (0.4%), and more held layers by 0.03 eV (1.7%), where the percentages are of those energies' mean size. The clean slab has no moment in rev-vdW-DF2, but r²SCAN+rVV10 has a magnetic state that is 2 meV an atom lower, which isn't used.", "method": "Plane-wave PAW DFT. rev-vdW-DF2 made the structures and vibrations, from starts that learned potentials proposed, and r²SCAN+rVV10, optB88-vdW and RPBE are single points on those structures. optB88-vdW is close kin to rev-vdW-DF2, so their agreement shows little, and RPBE has no dispersion, so it binds large fragments too weakly. A star marks what is adsorbed. Each fragment is alone in its cell on a clean face, where a film that grows is crowded and rough. Energies are electronic, with no zero-point energy unless they say so. The slab is Rh72, with its lowest 36 atoms held, in a cell of 1.07 nm² by 25 Å, with a dipole correction. Its k-mesh is 2×2 shifted for structures and 3×3 for energies, which are extrapolated from a Gaussian smearing of 0.2 eV. Each energy had a search for lower electronic states. rev-vdW-DF2's also tested for a magnet, and the other methods have spin only where it found one. Free molecules and solids were relaxed in rev-vdW-DF2 too, in cells and meshes of their own, and each method has one cutoff for them and the slab. Atoms count as bonded within 1.22 times the sum of their covalent radii plus 0.1 Å, and hollows of different stacking aren't told apart. Wavenumbers are with the slab held still, so by the reduced mass the stretch of a bond to one of its atoms is too low, by up to about half where that atom is much the lighter.", "search": "The learned potential PET-MAD relaxed 112 starts, which were made by bringing the free molecule down onto the face, and as that could put its centre on the slab, 48 more that were docked. It then tried 64 changes to the lowest. Another learned potential relaxed 144 more starts. DFT relaxed 5 of the proposed structures.", "known_errors": ["Against 9 binding energies of H, O and small molecules on Ru, Rh and Ir, derived from measurements, the mean absolute error was 0.33 eV (29% of the mean size) in rev-vdW-DF2, 0.49 (43%) in r²SCAN+rVV10, 0.33 (29%) in optB88-vdW and 0.29 (25%) in RPBE. In rev-vdW-DF2, all of them were too strong. RPBE's error is mostly that of NH₃ and two alkanes, which it binds too weakly or not at all. In rev-vdW-DF2, 7 differences between them of over 0.2 eV (0.61 on average) were 25% off, and 100% had the right sign. So rev-vdW-DF2 missed our pass mark (0.2 eV and 25%, with differences under 50% off and 85% right in sign). Trends between faces are barely tested. No measured case had a halogen, a precursor or a large ligand, or was on Mo or a compound.", "In all 26 whole reactions that were checked against tabulated enthalpies (of metal halides, carbonyls and RuO₄), all four methods put the way from the gaseous precursor to the film too far uphill, by a mean 1.6 to 1.9 eV a molecule (47% to 57% of the mean size). Their spread doesn't show this error, and how it's shared among the steps is unknown.", "A random 75 early fragments were searched again, about three times as hard and from another seed. In rev-vdW-DF2 that found a state over 0.1 eV lower (3% of a mean formation energy) in 6 of them, by at most 0.8 eV. The larger ones among them had had about 50 to 65 starts on PET-MAD, where later ones have 112."], "first_starts_that_became_something_else_on_PET-MAD": {"AlCl2* + Cl*": 32, "AlCl* + 2 Cl*": 1}, "adsorption_energy_eV": {"reaction": "AlCl3(g) → AlCl3*", "rev-vdW-DF2": -3.04, "r²SCAN+rVV10": -3.55, "optB88-vdW": -2.94, "RPBE": -1.64, "range": "1.91 eV, 68% of their mean size (0.61 eV without RPBE)", "signs": "agree"}, "formation_energy_eV": {"reaction": "Al(solid) + 3 HCl(g) → AlCl3* + 1.5 H2(g)", "rev-vdW-DF2": -6.04, "r²SCAN+rVV10": -6.67, "optB88-vdW": -6.23, "RPBE": -4.53, "range": "2.14 eV, 36% of their mean size (0.63 eV without RPBE)", "signs": "agree"}, "desorption": {"about": "Whole, by detailed balance with an ideal gas, assuming that every collision sticks with no barrier, on 15 sites a nm². It may react sooner. The adsorbate's atoms vibrate harmonically on a rigid slab, with imaginary modes and those under 50 cm⁻¹ raised to that, which understates the entropy of what is loosely bound.", "°C": [200, 300, 400], "rev-vdW-DF2_zero_point_change_on_adsorbing_eV": 0.01, "free_energy_of_adsorption_at_10_Pa_eV": {"rev-vdW-DF2": [-1.77, -1.52, -1.28], "r²SCAN+rVV10": [-2.28, -2.03, -1.78], "optB88-vdW": [-1.68, -1.43, -1.18], "RPBE": [-0.38, -0.13, 0.12]}, "log10_rate_constant_per_s": {"rev-vdW-DF2": [-15.1, -9.6, -5.8], "r²SCAN+rVV10": [-20.4, -14.0, -9.6], "optB88-vdW": [-14.0, -8.7, -5.1], "RPBE": [-0.2, 2.7, 4.7], "range": [20.2, 16.7, 14.3], "range_without_RPBE": [6.4, 5.3, 4.5]}}, "in_rev-vdW-DF2": {"bonded": "Al to 5 Rh; Cl to 1 Rh (×3)", "bonds_to_the_slab_Å": {"Al1–Rh(s)": [2.64, 2.64, 2.66, 2.66, 2.8], "Cl2–Rh(s)": [2.39], "Cl3–Rh(s)": [2.5], "Cl4–Rh(s)": [2.39]}, "own_bonds_Å": {"Al1–Cl2": 2.33, "Al1–Cl3": 2.25, "Al1–Cl4": 2.33}, "bader_charge_e": 0.26, "bader_charges_e": {"Al1": 2.13, "Cl2": -0.61, "Cl3": -0.66, "Cl4": -0.61}, "work_function_eV": {"clean": 5.15, "with_it": 5.38}, "d_band_centre_of_the_bonded_atoms_when_clean_eV": -1.76, "largest_move_of_a_slab_atom_Å": 0.11, "wavenumbers_cm-1": "43 51 67 111 121 159 182 189 203 309 309 377", "poses_and_their_eV_above_it_on_the_structures_mesh": [["Al to 5 Rh; Cl to 1 Rh (×3)", 0.0], ["Al to 4 Rh; Cl to 1 Rh (×2); Cl to 2 Rh", 0.19], ["Al to 4 Rh; Cl to 1 Rh (×3)", 0.22]], "structure_Å": "Al1 0.00 0.00 0.89; Cl2 -1.95 0.31 2.14; Cl3 1.28 1.58 1.86; Cl4 0.69 -1.85 2.13; Rh(s) -0.97 0.96 -1.37; Rh(s) 1.14 -0.76 -1.37; Rh(s) 1.49 1.83 -0.62; Rh(s) -2.41 -0.77 0.05; Rh(s) -0.27 -2.51 0.05"}, "doubts": ["Some of these results are doubtful; see the notes after them."], "notes_on_the_results": {"doubts": ["In DFT 2 of its 5 starts didn't stay whole, and the lowest of those became AlCl2* + Cl*, so this minimum may be a high and short-lived one, whose energy is no guide to how strongly the face binds it."]}, "run_times": ["a search for a fragment's poses with the learned potential PET-MAD (76 atoms): 817 s on 16 vCPUs (AMD EPYC).", "relaxations with a learned potential, and not DFT (76 atoms): 29 s on one shared H100.", "rev-vdW-DF2 relaxation of a slab, 6 runs (72 to 76 atoms): 34 to 115 s each on 16 vCPUs (AMD EPYC, Intel Xeon).", "rev-vdW-DF2 single point on a slab, with a search for lower electronic states, 3 runs (72 to 76 atoms): 25 to 363 s each on 16 vCPUs (AMD EPYC).", "r²SCAN+rVV10 single point on a slab, with a search for lower electronic states, 2 runs (72 to 76 atoms): 122 to 261 s each on 16 vCPUs (AMD EPYC, Intel Xeon).", "optB88-vdW single point on a slab, with a search for lower electronic states, 2 runs (72 to 76 atoms): 38 to 56 s each on 16 vCPUs (AMD EPYC).", "RPBE single point on a slab, with a search for lower electronic states, 2 runs (72 to 76 atoms): 29 to 139 s each on 16 vCPUs (AMD EPYC, Intel Xeon).", "rev-vdW-DF2 force constants of an adsorbate by finite differences in the DFT code (76 atoms): 449 s on 16 vCPUs (Intel Xeon)."]}